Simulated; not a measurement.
{"formula": "VCl2·2H2O", "space_group": "C2/m", "property": "magnetic ground state among collinear orders", "method": {"name": "r²SCAN+U+rVV10 (U = 1 eV on V)", "program": "dft", "known_error": "On oxides and halides with a U in our tests, it told rightly whether a magnet has a net moment or is an antiferromagnet in 158 of 184, missed measured ordered moments by 0.3 μB on average, and gave an order to 10 of 11 that really have none. Its competing phases and elements may have used any of our builds. Put on one zero, their energies agreed within 0.13 meV per atom in nine of ten, but about one magnetic run in fifty ended in another state."}, "notes": ["The moments are spins alone, and a site's is that within a sphere whose radius is about 0.4 of its atom's shortest bond.", "In our tests on oxides, the gap in r²SCAN with a U missed measured ones by 0.5 eV on average, and was about as often too wide as too narrow."], "caution": "Some of these results are doubtful; see the notes after them.", "values": {"magnetic_order": "antiferromagnetic", "kind_of_order_is_decided_in_this_method": true, "net_moment_μB_per_formula_unit": 0.0, "site_moments_μB": {"V": [2.23, -2.23]}, "list_of_orders": [{"order": "the ground state's order (spins opposed in all of the V–V pairs at 3.61 Å, none at 5.62 Å and all at 6.42 Å)", "energy_meV_per_magnetic_atom": -18.8}, {"order": "spins opposed in all of the V–V pairs at 3.61 Å, half at 5.62 Å and half at 6.42 Å", "energy_meV_per_magnetic_atom": -18.5}, {"order": "spins opposed in all of the V–V pairs at 3.61 Å, all at 5.62 Å and none at 6.42 Å", "energy_meV_per_magnetic_atom": -18.1}, {"order": "spins opposed in half of the V–V pairs at 3.61 Å, half at 5.62 Å and all at 6.42 Å", "energy_meV_per_magnetic_atom": -10.1}, {"order": "parallel spins", "energy_meV_per_magnetic_atom": 0}]}, "structure": {"cell": {"a": 7.157, "b": 8.723, "c": 3.541, "beta": 97.14}, "sites": [["V", "2a", 0, 0, 0], ["O", "4g", 0, 0.2421, 0], ["H", "8j", 0.0846, 0.3084, 0.1627], ["Cl", "4i", 0.2471, 0, 0.5562]], "relaxed_in": "r²SCAN+U+rVV10 (U = 1 eV on V)", "starting_structure": "a calculated one from the Alexandria database"}, "ground_state": {"method": "r²SCAN+U+rVV10", "program": "dft", "energy_above_hull_meV_per_atom": 0}, "notes_on_the_results": {"notes": ["By their coarse meshes of k-points, the list's energies can be several meV off.", "Spins are opposed in all of the V–V pairs at 3.54 Å. The spins form alternating (001) layers, 3.5 Å apart.", "This is the lowest state found from 13 collinear starts. The list's distances and energies, per V, are from rougher runs with fewer k-points, on the structure relaxed from parallel spins. With the two compared states relaxed and with the full k-points, this state lies 24 meV per V below parallel spins. The list leaves out further states, from −9.5 up."]}}